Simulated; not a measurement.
{"formula": "KYb(CO3)2", "space_group": "C2/c", "property": "lattice thermal conductivity", "of": {"temperature_K": 300}, "method": {"name": "the phonons' Boltzmann equation with three-phonon, four-phonon and isotope scattering but none by spins, and wave-like tunnelling between branches, on forces from r²SCAN", "program": "The DFT code, phono3py 4.13 and FourPhonon 1.3, with our own scripts for the force constants", "known_error": "In our tests near 300 K, some in PBEsol, crystals that were too anharmonic for this method or had imaginary modes came out at 0.3 to 4 times the measured value."}, "notes": ["The crystal is taken as perfectly ordered, and any mixing of its elements on one kind of site, as in a solid solution, would usually lower the conductivity, and greatly if their masses differ widely.", "The forces are those of the ferromagnetic state that was calculated, at 0 K. Heat that the spins carry is left out, and so is their scattering of phonons. That scattering would lower the lattice's part, above all where the spins are disordered. In our test at 300 K, MnF₂, MnO and MnTe, and NiO and Fe₂O₃ with a U, came out at 0.7 to 1.4 times their measured conductivities, but Cr₂O₃ at 3.4 times.", "An element's sites are numbered in the order in which the structure lists them.", "Wavevectors q are in the reciprocal axes of the conventional cell.", "The values leave out spin–orbit coupling.", "The remaining notes are on the crystal's structure and ground state.", "r²SCAN binds trivalent Yb too weakly, by about 0.6 eV for each Yb atom beyond its usual error, and divalent YbCl₂ by 0.4, in our tests against measurement. It also puts Yb's filled 4f levels too high, which narrows the gap of a compound of divalent Yb or closes it.", "Beside the open 4f shell of trivalent Ce, Eu or Yb, the gap in r²SCAN usually opens at the 4f levels, and was 4 to 8 times too narrow in our tests on five oxides.", "r²SCAN can choose the wrong magnetic order, or give one to a crystal that really has none."], "caution": "Some of these results are doubtful; see the notes after them.", "values": {"conductivity_W_per_m_K": null}, "structure": {"cell": {"a": 8.372, "b": 9.444, "c": 6.835, "beta": 110.31}, "sites": [["K", "4e", 0, 0.1235, 0.25], ["Yb", "4e", 0, 0.5926, 0.25], ["C", "8f", 0.232, 0.3763, 0.2538], ["O", "8f", 0.0836, 0.3836, 0.104], ["O", "8f", 0.1727, 0.2302, 0.727], ["O", "8f", 0.2309, 0.0196, 0.6184]], "relaxed_in": "r²SCAN", "starting_structure": "a calculated one from the Materials Project"}, "ground_state": {"method": "r²SCAN", "program": "dft", "energy_above_hull_meV_per_atom": 0, "magnetic_order": "ferromagnetic", "kind_of_order_is_decided_in_this_method": false}, "notes_on_the_results": {"notes": ["The conductivity isn't settled, since the calculation gives its phonons a mean width of 10.2% of their frequencies, which is too wide for the method, whose limit is 8%. That width may be the method's error, since the crystal has stiff bonds, with phonons up to 1645 cm⁻¹, and where such bonds swing, as in a molecular ion, this method can overstate four-phonon scattering. Without four-phonon scattering, whose calculated rates are unsure once they are so high, the mean width would be 4.4%. The fitted force constants give no imaginary phonon.", "The solution itself came to 0.99 W/(m K), as a mean over directions. That and the figures below may be far off, and count as no values. In our tests, crystals that were too anharmonic mostly came out at 0.4 to 0.9 times their measured conductivities, but CuI at 4 times. The force constants were fitted to the forces in 70 randomly displaced supercells, with Born charges found by perturbation theory with PBEsol+U, on the crystal as relaxed in that, with a U of 5.4 eV on Yb.", "By direction, the solution came to 1.01 W/(m K) along a, 1.00 along b and 0.91 along c, and its principal values are 0.91, 1.00 and 1.05. The lowest lies 11° from c.", "The heat capacity is 2.13 MJ/(m³ K). In displacements as large as classical thermal motion's, the cubic forces are 13% of the harmonic ones. The strongest bonds set that figure, which says little of a loosely held atom. Over all the modes, most of which carry little heat, the phonons' widths are on average 10.2% of their frequencies, and would be 4.4% without four-phonon scattering. Four-phonon collisions make 49% of the scattering of those that carry the heat.", "Half of the heat is carried by phonons below 43 cm⁻¹, and nine tenths below 197, in a spectrum that reaches 1645 and whose widest gap runs from 360 to 653. Half is carried by free paths of over 5.2 nm, in modes that hold 0.73% of the heat capacity. Half is carried by phonons that are faster than 2.5 km/s, and half by those that live longer than 1.9 ps. These medians follow whichever modes still carry the heat, so more scattering can raise them.", "By frequency, in steps of 50 cm⁻¹ from zero, the shares of the heat are 59, 16, 11, 4, 2, 2 and 3%, with 2% above 350. By branch, counted from the lowest at each wavevector, the first 6 carry 20, 34, 14, 2, 2 and 2%, and the other 54 together 26%.", "These are the 8 modes with the largest shares of the heat on this mesh of 350 wavevectors, each with its number of equivalent wavevectors, its frequency, speed and lifetime, and their joint share: branch 2 at q = (0, 0, 1/7), ×2, 19 cm⁻¹, 2.6 km/s, 26 ps, 5.0%; branch 2 at q = (1/5, 1/5, 0), ×4, 30 cm⁻¹, 3.1 km/s, 7.8 ps, 4.0%; branch 3 at q = (1/5, 0, 0), ×2, 43 cm⁻¹, 4.7 km/s, 5.0 ps, 3.7%; branch 2 at q = (1/5, 1/5, −1/7), ×4, 27 cm⁻¹, 2.5 km/s, 11 ps, 3.7%; branch 2 at q = (0, 1/5, 1/7), ×4, 34 cm⁻¹, 3.2 km/s, 5.0 ps, 2.6%; branch 2 at q = (1/5, 0, −1/7), ×2, 31 cm⁻¹, 3.3 km/s, 7.2 ps, 2.5%; branch 2 at q = (1/5, 0, 0), ×2, 31 cm⁻¹, 3.4 km/s, 6.5 ps, 2.5%; branch 3 at q = (0, 1/5, 0), ×2, 39 cm⁻¹, 5.4 km/s, 2.9 ps, 2.4%. The modes nearest Γ also stand for the longer waves that the mesh misses, so their shares, and those of the lowest frequencies, depend on the mesh. The four-phonon rates are sampled at random, so the lifetime and share of a mode that is scattered mostly that way can be far off.", "It would be 74% higher without four-phonon scattering, the same with one isotope of each element, and the same by relaxation times, which treat every collision as resisting the flow. Tunnelling between modes gives 43% of it, or 0.43 W/(m K), which is left out of the shares of the heat above. Our own correction for the longest sound waves, which phono3py's mesh samples poorly, gives 9% of the conductivity. In grains of 100 nm, whose walls scatter every phonon, it is 0.93 W/(m K), or 94% as much. That includes 0.43 W/(m K) of tunnelling, which was calculated again with the walls' scattering added to the modes' widths. Of the heat in those grains, tunnelling aside, half is carried below 46 cm⁻¹ and nine tenths below 220, and the lowest three branches carry 64%. With tunnelling, the conductivity within such a grain is 0.95 W/(m K) along a, 0.97 along b and 0.83 along c. Tunnelling isn't calculated again for the mean values without four-phonon scattering and with one isotope of each element, but is held at 0.43 W/(m K).", "By the fitted force constants, the lowest optical mode at Γ is 73 cm⁻¹, moving the atoms mostly along a, with 53% of its kinetic energy on Yb, 30% on O (23% on O2) and 13% on K; and the lowest mode of the waves that double the cell, at q = (1/2, 1/2, 0), is 31 cm⁻¹, with 66% of its kinetic energy on Yb and 27% on O (11% on O2). Under 40 cm⁻¹ the fit can be off by tens of cm⁻¹, and can hide a weak instability. A mode can be low because its atoms are heavy, so these shares needn't show which atom is held most loosely.", "At 300 K its phonons are strongly damped. Heat then also shifts their frequencies, which is left out, and can change the value by a third or more. The widths and the four-phonon share may be too high, and the conductivity too low, since the crystal has stiff bonds, with phonons up to 1645 cm⁻¹, and where such bonds swing, as in a molecular ion, this method can overstate four-phonon scattering.", "Its harmonic spectrum, by frozen waves, isn't settled, since shifts of the atoms by about 0.003 Å changed the energy or the moments by more than harmonic forces allow. So its stability isn't known, and the same may have spoilt the numbers here.", "The remaining notes are on the crystal's structure and ground state.", "The magnetic order is undecided, since the lowest states are too close to rank with confidence."]}, "run_times": {"this_property": ["Drawing of randomly displaced supercells: 2 s on 4 vCPUs (AMD EPYC).", "r²SCAN single point, 74 runs (spin-polarised): from 18 s (60 atoms, 6 k-points) to 2.3 min (100 atoms, 16 k-points) on 16 vCPUs (AMD EPYC), summing to 75 min.", "PBEsol+U single point, 4 runs (20 atoms, spin-polarised): from 10 s (3×3×3 k-mesh, light settings) to 32 s (45 k-points) on 4 vCPUs (AMD EPYC), summing to 78 s.", "PBEsol+U single point (20 atoms, 160 k-points, spin-polarised): 29 s on 16 vCPUs (AMD EPYC).", "PBEsol+U search for the lowest filling of the orbitals, 2 runs (20 atoms, 12 k-points, spin-polarised, light settings): 13 s to 1.8 min each on 4 vCPUs (AMD EPYC).", "PBEsol+U relaxation (20 atoms, 84 k-points, spin-polarised, 10 steps): 1.9 min on 16 vCPUs (AMD EPYC).", "PBEsol+U single point with band energies, 2 runs (20 atoms, 160 k-points, spin-polarised): 28 s (bands at 25 k-points) and 34 s (bands at 90 k-points) on 16 vCPUs (AMD EPYC).", "PBEsol+U DFPT permittivity and Born charges with their ground state (20 atoms, 100 k-points, spin-polarised): 8.7 min on 16 vCPUs (AMD EPYC).", "phono3py and FourPhonon, phonon Boltzmann transport with three-phonon scattering and randomly sampled four-phonon processes, after a fit of force constants to given forces (20 atoms, 350 three-phonon q-points): 5.7 min on 16 vCPUs (AMD EPYC).", "Together these used 25 vCPU-hours."]}}